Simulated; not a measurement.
{"formula": "Cu2HgSnSe3S", "space_group": "Cm", "property": "point defect", "of": {"defect": "S vacancy"}, "method": {"name": "HSE06 supercell at one k-point, with the atoms held where r²SCAN left them after a search in PBEsol, and corrected for its size", "program": "VASP 6.6.1, with our DFT code for the band gap and the permittivities, and pydefect 0.10.1 for the correction", "known_error": "Seven anion vacancies' levels were 0.5 eV from measured ones on average; those tests had no host whose gap r²SCAN closes."}, "notes": ["The remaining notes are on the crystal's structure and ground state.", "r²SCAN puts Cu's and Ag's filled d levels too high, so such a compound's gap is typically 0.6 to 1.1 eV too narrow, and can close."], "caution": "Some of these results are doubtful; see the notes after them.", "structure": {"cell": {"a": 8.185, "b": 8.199, "c": 6.979, "beta": 125.59}, "sites": [["Cu", "4b", 0, 0.2354, 0], ["Hg", "2a", 0.4898, 0, 0.4815], ["Sn", "2a", 0.9987, 0, 0.4839], ["Se", "2a", 0.611, 0, 0.1987], ["Se", "4b", 0.1371, 0.2431, 0.7715], ["S", "2a", 0.0982, 0, 0.2107]], "relaxed_in": "r²SCAN", "starting_structure": "a calculated one from the Open Quantum Materials Database"}, "values": {"host_band_gap_eV": 0.41, "stable_charges": [0], "further_charges_may_be_stable": true, "transition_levels": []}, "ground_state": {"method": "r²SCAN", "program": "our DFT code", "energy_above_hull_meV_per_atom": 11, "magnetic_order": "none"}, "notes_on_the_results": {"notes": ["Charges from +2 to 0 were calculated, in a supercell of 48 atoms whose images lie 10.8 Å apart. There, at one mean-value k-point, away from Γ, VASP relaxed six defect structures with PBEsol, and then, with r²SCAN, the best at each charge that the defect held. A relaxation stops, often at its first step in the second functional, once it is predicted to gain under 4 meV more in the first or 8 meV in the second, and that gain is counted. One that runs out of steps may have up to 50 meV left. The size correction (after Kumagai and Oba) uses a static permittivity of 16.1 to 18.6 by axis, from our DFT code's perturbation theory with r²SCAN. That functional gives this crystal next to no gap, so the permittivity is a rough one, from a coarse k-mesh that avoids the points of high symmetry.", "VASP then ran HSE06 on one of the defect's structures and on the perfect cell, with the atoms held. Those are the states that were stable in r²SCAN or might become so, and the hybrid hasn't tested any other charge. The valence-band top is the perfect cell's highest level, moved by r²SCAN's step from its k-point to the true top, and the gap of 0.4 eV is HSE06's by our DFT code. Spin–orbit coupling is left out, and may narrow that gap by up to a few tenths of an eV.", "The defect is neutral at every Fermi level, with no level found in the gap. No positive state was found to be stable in the gap. No negative state was found to be stable in the gap.", "Counting from the valence-band top, the study from r²SCAN's energies, in the same gap, has no level in the gap.", "At a charge of 0, its 2 nearest Cu (at first 2.27 Å away) move about 0.75 Å outwards, its nearest Sn (at first 2.47 Å away) moves about 0.6 Å inwards, and its nearest Hg (at first 2.61 Å away) moves about 0.6 Å outwards.", "No run was made at a negative charge, since the search stops where PBEsol shows no level of the defect's own for more electrons, so such a state isn't ruled out.", "In r²SCAN the crystal's bands meet or nearly do, so its step to the valence-band top is rough."]}, "run_times": {"this_property": ["Our DFT code, r²SCAN single point (8 atoms, 60 k-points): 9 s on 4 vCPUs (Intel Xeon 6975P-C).", "Our DFT code, HSE06 single point with band energies, 2 runs (8 atoms, 75 k-points): 86 s (bands at 5 k-points) and 2.2 min (bands at 3 k-points) on 16 vCPUs (AMD EPYC).", "Our DFT code, HSE06 single point (8 atoms, 75 k-points): 80 s on 16 vCPUs (AMD EPYC).", "Our DFT code, r²SCAN single point with band energies (8 atoms, 100 k-points, bands at 4 k-points): 17 s on 4 vCPUs (Intel Xeon 6975P-C).", "Our DFT code, r²SCAN DFPT permittivity and Born charges with their ground state (8 atoms, 45 k-points): 6.6 min on 4 vCPUs (AMD EPYC 9R45).", "Our DFT code, r²SCAN DFPT Γ-point phonons with their ground state (8 atoms, 45 k-points): 35 min on 4 vCPUs (AMD EPYC 9R45).", "pydefect, finite-size charge corrections, 3 runs: 2 s each on 4 vCPUs (AMD EPYC), summing to 6 s.", "Its runs, timed or not, include those on the perfect crystal, and the semilocal search for the defect's structures."]}}